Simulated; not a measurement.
{"formula": "Ba3Ta2O8", "space_group": "R-3m", "property": "electric field gradients and quadrupole couplings", "method": {"name": "r²SCAN", "program": "dft", "known_error": "In our tests on 74 crystals, 83 quadrupole couplings of various elements lay typically 10% from the measured ones, and within 25% four times in five, though small ones can be far off."}, "notes": ["The gradients are for atoms at rest. Vzz is the tensor's principal value of largest size. A coupling is the size of eQVzz/h, for the isotope's tabulated quadrupole moment Q (Stone, IAEA, INDC(NDS)-0833, 2021). A site's number counts its element's sites in the structure's order.", "Spin–orbit coupling is left out, which can move the gradients at and beside Ta. In our tests it moved some heavy elements' by next to nothing, and Bi's in Bi₂Se₃ by over half.", "The remaining notes are on the crystal's structure and ground state.", "In a wide-gap oxide of Ti, V, Nb, Ta, Mo or W, the gap in r²SCAN is typically 0 to 15% below the measured edge of absorption, by our tests."], "structure": {"cell": {"a": 6.073, "c": 21.344}, "sites": [["Ba", "3a", 0, 0, 0], ["Ba", "6c", 0, 0, 0.199], ["Ta", "6c", 0, 0, 0.4055], ["O", "6c", 0, 0, 0.3193], ["O", "18h", 0.1662, 0.8338, 0.5656]], "relaxed_in": "r²SCAN", "starting_structure": "a calculated one, made by putting other elements into a structure from the Materials Project or the Crystallography Open Database and relaxing it with the learned potential PET-OMat"}, "values": {"sites": {"Ba1": {"Vzz_1e21_V_per_m2": -22.2, "asymmetry": 0.0, "isotope": "137Ba", "quadrupole_coupling_size_MHz": 127, "highest_NQR_line_MHz": 63.3}, "Ba2": {"Vzz_1e21_V_per_m2": -21.0, "asymmetry": 0.0, "isotope": "137Ba", "quadrupole_coupling_size_MHz": 120, "highest_NQR_line_MHz": 59.8}, "Ta": {"Vzz_1e21_V_per_m2": -1.38, "asymmetry": 0.0, "isotope": "181Ta", "quadrupole_coupling_size_MHz": 106, "highest_NQR_line_MHz": 22.7}, "O1": {"Vzz_1e21_V_per_m2": -1.35, "asymmetry": 0.0, "Vzz_axis": "along c (towards a neighbouring Ta)", "isotope": "17O", "quadrupole_coupling_size_MHz": 0.836, "highest_NQR_line_MHz": 0.251}, "O2": {"Vzz_1e21_V_per_m2": 1.28, "asymmetry": 0.72, "Vzz_axis": "at right angles to c", "isotope": "17O", "quadrupole_coupling_size_MHz": 0.795, "highest_NQR_line_MHz": 0.22}}}, "ground_state": {"method": "r²SCAN", "program": "dft", "energy_above_hull_meV_per_atom": 51, "magnetic_order": "none"}, "notes_on_the_results": {"notes": ["By Löwdin's projections, O1's p orbital along the axis of Vzz holds 1.61 electrons, and the two across it 1.66 each on average; O2's p orbital along the axis of Vzz holds 1.64 electrons, and the two across it 1.64 each on average. These counts move charge from anions to cations, so they compare only between sites with like neighbours, and to about 0.03 electron. In our tests an imbalance of under 0.2 electron followed the gradient poorly."]}, "run_times": {"this_property": ["r²SCAN single point with electric field gradients (13 atoms, 196 k-points): 10 s on 4 vCPUs (AMD EPYC).", "r²SCAN single point (13 atoms, 196 k-points): 12 s on 4 vCPUs (AMD EPYC).", "Together these used 88 vCPU-seconds."]}}